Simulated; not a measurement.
{"formula": "CaNiIn5", "space_group": "P4/mmm", "property": "orbital make-up of the electronic states", "method": {"name": "r²SCAN, with Löwdin's projections of the states", "program": "our DFT code", "known_error": "In our tests on 61 crystals, our DFT code and VASP agreed within 0.05 eV on a centre and 1 point on a share nine times in ten, but another choice of orbitals often changes a share by 10 to 60% of itself, and typically moves a centre by 0.1 eV, or by 0.3 for an early metal's d and 0.7 for a metal's p."}, "notes": ["Our DFT code projects the states on free atoms' orbitals, made orthogonal by Löwdin's method, and our own script averages over energy, so counts and shares are approximate.", "A shell's centre is the mean energy of the middle 80% of its filled states, over all its element's atoms, and its marks are the means around their 10% and 90% points. Its count includes its share of the bonds, so a formally empty shell has one too.", "Energies are from the Fermi level, and states are counted down to −12 eV, or −17 for In 5s and In 5p. A shell may have gaps between its marks, so its centre is a mean and needn't be a level. Weight in a distant band can pull a mark far out, and the centre too.", "Densities of states are of both spins, and are converged to about 5%, except beside narrow peaks and in dips. Those at the Fermi level are averaged over about 0.1 eV, so beside a steep edge they take in its tail.", "The rest of the states lies in shells that aren't named, such as most elements' outer s, or in no orbital, as between the atoms. Most metals' empty p shells aren't projected on, so their neighbours' counts and shares take in part of that weight.", "The empty d shell of Ca is projected on for the shares, and not for the counts.", "The d shell of Ca is wide enough to take in part of the neighbours' states, so its weight at the Fermi level can be too high.", "These states are calculated without spin–orbit coupling, which would split In 5p."], "structure": {"cell": {"a": 4.607, "c": 7.479}, "sites": [["Ca", "1a", 0, 0, 0], ["Ni", "1b", 0, 0, 0.5], ["In", "1c", 0.5, 0.5, 0], ["In", "4i", 0, 0.5, 0.3052]], "relaxed_in": "r²SCAN", "starting_structure": "a calculated one from the Alexandria database"}, "values": {"filled_shells": {"Ni 3d": {"electrons_per_atom": 8.9, "centre_eV": -1.92, "lower_mark_eV": -2.8, "upper_mark_eV": -1.1}, "In 5s": {"electrons_per_atom": 1.2, "centre_eV": -5.55, "lower_mark_eV": -8.6, "upper_mark_eV": -1.8}, "In 5p": {"electrons_per_atom": 2.2, "centre_eV": -3.18, "lower_mark_eV": -7.3, "upper_mark_eV": -0.7}}, "states_at_the_fermi_level_per_eV_per_atom": 0.36, "mean_states_per_eV_per_atom_in_ranges_from_the_fermi_level": {"−1.5 to 0 eV": 0.51, "−0.3 to 0 eV": 0.36, "0 to 0.3 eV": 0.37, "0 to 1.5 eV": 0.4}, "shares_at_the_fermi_level_percent": {"In 5p": 52, "Ni 3d": 17, "In 5s": 16, "Ca 3d": 12, "the rest": 4}, "states_at_the_fermi_level_per_eV_per_atom_of_its_element": {"Ca 3d": 0.29, "Ni 3d": 0.43, "In 5s": 0.08, "In 5p": 0.26}}, "ground_state": {"method": "r²SCAN", "program": "our DFT code", "energy_above_hull_meV_per_atom": 18, "magnetic_order": "none"}, "notes_on_the_results": {"notes": ["Within 1.5 eV of the Fermi level the density of states, per eV and atom and averaged over about 0.1 eV, is highest (1.10) at the lower end of that range. Within 1.5 eV of the Fermi level it is lowest (0.35) at −0.25 eV."]}, "run_times": {"this_property": ["Our DFT code, r²SCAN single point with density of states, 2 runs (7 atoms, 320 k-points, 1,764-point k-mesh for the density of states): 33 to 46 s each on 4 vCPUs (AMD EPYC).", "Of these, the runs added for the analysis of the shells (methods run: r²SCAN) used 3.1 vCPU-minutes.", "Of these, the runs added for the analysis of the Fermi level (methods run: r²SCAN) used 2.2 vCPU-minutes.", "A calculation may also rest on runs that weren't added for it."]}}